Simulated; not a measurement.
{"formula": "Mo6ZnSi", "space_group": "Pm-3", "property": "Bader charges", "method": {"name": "r²SCAN, with Bader's analysis of the density", "program": "our DFT code", "known_error": "In our tests on over 100 crystals, our DFT code's and VASP's mean charges of an element differed by 0.01 e in the median, and by about 0.3 e at most, in perchlorates, where our DFT code's match a calculation with all the electrons."}, "notes": ["A Bader charge is not an oxidation state: in a salt it's usually smaller, and in an alloy it also counts how the atoms share the space.", "Our own script averages the atoms' charges, and gives any maximum of the density on a bond between two like atoms of a non-metal or metalloid to those atoms.", "Electrons between the atoms, as in an electride, count as an atom's unless the density has a maximum there."], "values": {"mean_charges_e": {"Mo": 0.15, "Zn": -0.23, "Si": -0.67}, "mean_basin_volumes_Å3": {"Mo": 15.1, "Zn": 12.3, "Si": 14.9}}, "structure": {"cell": {"a": 4.903}, "sites": [["Mo", "6f", 0.2514, 0, 0.5], ["Zn", "1a", 0, 0, 0], ["Si", "1b", 0.5, 0.5, 0.5]], "relaxed_in": "r²SCAN", "starting_structure": "a calculated one, made by putting other elements into a structure from the Materials Project or the Crystallography Open Database and relaxing it with the learned potential PET-OMat"}, "ground_state": {"method": "r²SCAN", "program": "our DFT code", "energy_above_hull_meV_per_atom": 3, "magnetic_order": "none"}, "run_times": {"this_property": ["Our DFT code, r²SCAN single point with Bader charges (8 atoms, 686 k-points): 13 s on 4 vCPUs (AMD EPYC)."]}}